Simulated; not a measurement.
{"property": "energy of a planar fault", "host": "Ti", "host_structure": "hcp", "fault": "extrinsic stacking fault on (0 0 0 1)", "series": ["The extrinsic stacking fault on (0 0 0 1) in hcp crystals", "Planar faults in hcp Ti"], "definition": "The energy is the excess over the perfect crystal, for each unit of the fault's area.", "method": "r²SCAN, with plane waves and PAW, in a periodic cell of 11 atoms with no vacuum, and one fault in its 26 Å. The stacking defines the structure, so none was searched for. The atoms and the cell relaxed along the normal, keeping the threefold symmetry. The plane waves faded out smoothly about a cutoff of 360 eV, with Gaussian smearing of 0.2 eV, and energies are taken to zero width. It was relaxed on 21×21×3 k-points, and its energy is on 38×38×5. The DFT code's search for lower electronic states ran on each final structure, and included magnetic ones. PBEsol, RPBE and LDA repeated it as single points on r²SCAN's structures, at 330, 330 and 330 eV. The structures were scaled by 0.989 for PBEsol, 1.011 for RPBE and 0.976 for LDA, which brings the pure host to that functional's own volume. There is no spin–orbit coupling, and no vibration or temperature. Neighbours are listed out to 3.51 Å, or to 1.22 times the nearest one's distance if that is more.", "known_errors": "Against measured intrinsic faults in eight fcc metals, three of them from compilations, the median error was 7% (11 mJ/m²) in r²SCAN, 9% in PBEsol and 21% in RPBE. Other stackings weren't checked, nor any hcp metal but Co. Cells half as long again moved 14 faults' energies by 1.2 mJ/m² (0.5%) on average, and at most by 9 (2.5%). A metal's expansion is an estimate, corrected by the finer mesh's stress and a guessed stiffness, and can differ by 0.05 Å from its relaxed structure's.", "fault_energy_mJ_per_m2": {"r2SCAN": 490, "PBEsol": 441, "RPBE": 416, "LDA": 439}, "agreement": "The methods agree on the sign. They span 74, or 17% of their mean size.", "at_the_fault_r2SCAN": {"energy_for_each_cell_of_the_plane_meV": 228.4, "area_of_that_cell_ang2": 7.46, "on_the_coarser_mesh_mJ_per_m2": 490, "expansion_along_the_normal_ang": 0.12, "before_relaxing_mJ_per_m2": 502, "layers_by_cubic_or_hexagonal_stacking": "hhhhccchhhh", "nearest_inequivalent_atoms": [{"element": "Ti", "height_ang": -4.69, "stacking": "hexagonal", "neighbours_ang": "6 Ti at 2.884, 6 Ti at 2.936"}, {"element": "Ti", "height_ang": -2.36, "stacking": "cubic", "neighbours_ang": "3 Ti at 2.882, 3 Ti at 2.903, 6 Ti at 2.936"}, {"element": "Ti", "height_ang": 0.0, "stacking": "cubic", "neighbours_ang": "6 Ti at 2.903, 6 Ti at 2.936"}]}, "perfect_crystal_r2SCAN": {"space_group": "P6_3/mmc (194)", "unstrained_cell_to_which_the_indices_refer": {"a_ang": 2.936, "b_ang": 2.936, "c_ang": 4.639, "alpha": 90.0, "beta": 90.0, "gamma": 120.0}, "bulk_modulus_at_fixed_shape_and_sites_GPa": 117, "atoms": [{"element": "Ti", "neighbours_ang": "6 Ti at 2.873, 6 Ti at 2.936"}]}, "structure_r2SCAN": {"space_group": "P-3m1 (164)", "cell_ang": [[2.936, 0.0, 0.0], [1.468, 2.543, 0.0], [0.0, 0.0, 25.633]], "atoms_ang": ["Ti 0.000 0.000 -0.060", "Ti 2.936 1.695 2.263", "Ti 0.000 0.000 4.575", "Ti 2.936 1.695 6.909", "Ti 0.000 0.000 9.240", "Ti 1.468 0.848 11.597", "Ti 2.936 1.695 13.954", "Ti 0.000 0.000 16.285", "Ti 2.936 1.695 18.619", "Ti 0.000 0.000 20.931", "Ti 2.936 1.695 23.254"]}, "run_times": ["r²SCAN relaxation of the perfect crystal, in the DFT code (2 atoms): 17 s on 8 vCPUs (AMD EPYC).", "r²SCAN relaxation of a fault, with single points of it and of the perfect crystal, in the DFT code (11 atoms): 136 s on 16 vCPUs (AMD EPYC).", "PBEsol search for the perfect crystal's volume, in the DFT code (2 atoms): 5 s on 8 vCPUs (AMD EPYC).", "PBEsol single points on r²SCAN's structures, in the DFT code (11 atoms): 114 s on 16 vCPUs (Intel Xeon).", "RPBE search for the perfect crystal's volume, in the DFT code (2 atoms): 7 s on 8 vCPUs (AMD EPYC).", "RPBE single points on r²SCAN's structures, in the DFT code (11 atoms): 90 s on 16 vCPUs (Intel Xeon).", "LDA search for the perfect crystal's volume, in the DFT code (2 atoms): 5 s on 8 vCPUs (AMD EPYC).", "LDA single points on r²SCAN's structures, in the DFT code (11 atoms): 77 s on 16 vCPUs (Intel Xeon)."]}